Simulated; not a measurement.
{"formula": "Ag2AuAl", "space_group": "I4/mmm", "property": "electric field gradients and quadrupole couplings", "method": {"name": "r²SCAN", "program": "dft", "known_error": "These runs use's own PAW data, which differ from the ground state's."}, "notes": ["The gradients are for atoms at rest. Vzz is the tensor's principal value of largest size. A coupling is the size of eQVzz/h, for the isotope's tabulated quadrupole moment Q (Stone, IAEA, INDC(NDS)-0833, 2021).", "Spin–orbit coupling is left out, which can move the gradients at and beside Au. In our tests it moved some heavy elements' by next to nothing, and Bi's in Bi₂Se₃ by over half."], "caution": "Some of these results are doubtful; see the notes after them.", "values": {"sites": {"Ag": {"Vzz_1e21_V_per_m2": -0.05, "asymmetry": 0.0}, "Au": {"Vzz_1e21_V_per_m2": -14.0, "asymmetry": 0.0, "Vzz_axis": "along c", "isotope": "197Au", "quadrupole_coupling_size_MHz": 185, "highest_NQR_line_MHz": 92.4}, "Al": {"Vzz_1e21_V_per_m2": 0.53, "asymmetry": 0.0, "isotope": "27Al", "quadrupole_coupling_size_MHz": 1.86, "highest_NQR_line_MHz": 0.558}}}, "structure": {"cell": {"a": 3.912, "c": 8.692}, "sites": [["Ag", "4d", 0, 0.5, 0.25], ["Au", "2a", 0, 0, 0], ["Al", "2b", 0, 0, 0.5]], "relaxed_in": "r²SCAN", "starting_structure": "a calculated one from the Alexandria database"}, "ground_state": {"method": "r²SCAN", "program": "dft", "energy_above_hull_meV_per_atom": 70, "magnetic_order": "none"}, "notes_on_the_results": {"notes": ["By Löwdin's projections in the DFT code, Au's d orbitals hold 9.68 electrons, and dxy + dx²−y² − (dxz + dyz)/2 − dz² is −0.07, with z along the axis of Vzz. These counts move charge from anions to cations, so they compare only between sites with like neighbours, and to about 0.03 electron. A positive imbalance makes Vzz more positive, but uneven p orbitals, which aren't counted, often outweigh it.", "The gradient at Au is less sure than the known error says. Those of linear gold(I) were 11 to 38% too small, and those of square-planar gold(III) up to 1.9 mm/s off, most of all where the measured one is near zero.", "At Ag and Al, a coarser mesh of k-points may change the gradient by up to a quarter, or by 0.04 × 10²¹ V/m² where it is small."]}, "run_times": {"this_property": ["r²SCAN single point with electric field gradients (4 atoms, 16,000 k-points): 2.2 min on 4 vCPUs (Intel Xeon).", "r²SCAN single point with electric field gradients on a coarser k-mesh as a check (4 atoms, 6,615 k-points): 52 s on 4 vCPUs (Intel Xeon).", "r²SCAN single point (4 atoms, 3,200 k-points): 29 s on 4 vCPUs (Intel Xeon).", "Together these used 14 vCPU-minutes."]}}